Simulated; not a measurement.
{"formula": "BaLaAgS3", "space_group": "Cmcm", "property": "band gap under pressure", "method": {"name": "r²SCAN+rVV10, from cells of slightly less and more volume with the shape and atoms relaxed, at 0 K", "program": "dft", "known_error": "In our tests of r²SCAN on nine mostly stiff crystals without moments, the gap's dE/d ln V was on average 1.0 eV from the measured one and its dE/dP 7 meV per GPa, though a soft crystal's error per GPa can be many times that."}, "notes": ["The remaining notes are on the crystal's structure and ground state.", "r²SCAN+rVV10 puts Cu's and Ag's filled d levels too high, so such a compound's gap is typically 0.6 to 1.1 eV too narrow, and can close."], "caution": "Some of these results are doubtful; see the notes after them.", "values": {"gap_slope_with_pressure_meV_per_GPa": -22.6, "gap_slope_with_log_volume_eV": 1.15, "least_direct_gap_slope_with_log_volume_eV": 0.12, "hydrostatic_bulk_modulus_GPa": 50.9}, "structure": {"cell": {"a": 4.239, "b": 13.673, "c": 10.716}, "sites": [["Ag", "4c", 0, 0.4719, 0.25], ["Ba", "4c", 0, 0.7474, 0.25], ["La", "4a", 0, 0, 0], ["S", "4c", 0, 0.0796, 0.25], ["S", "8f", 0, 0.3615, 0.0614]], "relaxed_in": "r²SCAN+rVV10", "starting_structure": "a calculated one from the Open Quantum Materials Database"}, "ground_state": {"method": "r²SCAN+rVV10", "program": "dft", "energy_above_hull_meV_per_atom": 0, "band_gap_eV": 2.14, "magnetic_order": "none"}, "notes_on_the_results": {"notes": ["With 2% less and more volume (steps of 0.02 in ln V), and the shape and atoms relaxed, the pressure changes by +1.07 and −0.97 GPa, which is a bulk modulus of 50.9 GPa. Each 1% of volume changes a by 0.23%, b by 0.44% and c by 0.33%.", "The r²SCAN+rVV10 gap changes by −24 meV when squeezed and by +22 meV when stretched, so dE/d ln V is 1.15 eV and dE/dP is −22.6 meV per GPa.", "The least direct gap changes by −3 meV when squeezed and by +1 meV when stretched, so its dE/d ln V is 0.12 eV and its dE/dP is −2.4 meV per GPa. The two sides differ, so that slope is rough.", "A slope of under 1 eV in the volume is within the method's error, so even its sign is unsure."]}, "run_times": {"this_property": ["r²SCAN+rVV10 relaxation in a fixed cell, 6 runs (12 atoms, 144 k-points): from 9 s (1 step) to 21 s (4 steps) on 16 vCPUs (AMD EPYC), summing to 88 s.", "r²SCAN+rVV10 single point with band energies, 3 runs (12 atoms, 48 k-points): from 8 s (bands at 32 k-points) to 12 s (bands at 55 k-points) on 16 vCPUs, summing to 30 s.", "Together these used 31 vCPU-minutes."]}}